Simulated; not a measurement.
{"formula": "SbAsTeSe2", "space_group": "R3m", "property": "point defect", "of": {"defect": "N on Se's site", "site": ["Se", "3a", 0, 0, 0.3875]}, "method": {"name": "r²SCAN+rVV10 supercell at one k-point, searched from several starting structures in PBEsol, corrected for its size, and set against HSE06's band edges", "program": "VASP 6.6.1, with our DFT code for the band edges and the permittivity, and pydefect 0.10.1 for the correction", "known_error": "Twenty-four acceptors' levels were 0.26 eV from measured ones on average, and mostly too deep; formation energies were 0.5 eV off for Schottky and Frenkel pairs, nearly all in halides, and a like calculation of neutral oxygen vacancies was 0.8 eV off."}, "notes": ["N₂ is taken as no richer than at 1000 K and 1 bar, and all else is at 0 K.", "Only the nearest neighbours are listed, so longer bonds may be left out.", "The remaining notes are on the crystal's structure and ground state.", "The ground state's two gaps alone don't show whether spin–orbit coupling has inverted the bands.", "Without spin–orbit coupling, a narrow gap in r²SCAN+rVV10 of a compound of Sb, Te, Hg or Tl can be too wide as well as too narrow.", "With spin–orbit coupling a gap in r²SCAN+rVV10 is usually too narrow, unless the bands are inverted, so it needn't be nearer the real one than the gap without."], "caution": "Some of these results are doubtful; see the notes after them.", "structure": {"cell": {"a": 3.994, "c": 29.117}, "sites": [["Sb", "3a", 0, 0, 0], ["As", "3a", 0, 0, 0.2115], ["Te", "3a", 0, 0, 0.8235], ["Se", "3a", 0, 0, 0.3875], ["Se", "3a", 0, 0, 0.6035]], "relaxed_in": "r²SCAN+rVV10", "starting_structure": "a calculated one, made by putting other elements into a structure from the Materials Project or the Crystallography Open Database and relaxing it with the learned potential PET-OMat"}, "values": {"host_band_gap_eV": 0.48, "stable_charges": [0, -1], "transition_levels": [{"charges": "0/-1", "above_valence_band_eV": 0.0, "below_conduction_band_eV": 0.48, "kind": "shallow acceptor"}], "formation_energy_with_fermi_level_at_valence_band_top_eV": {"0": 2.85, "-1": 2.85}, "formation_energy_with_fermi_level_in_mid_gap_eV": 2.61, "growth_for_these_energies": {"favours_the_defect": "most", "chemical_potentials_from_elements_at_0_K_eV": {"N": -1.03, "Se": -0.23}, "in_equilibrium_with": ["the phases into which the crystal would decompose, in its place", "elemental As", "N₂ gas at 1000 K and 1 bar", "solid As₂Se₃ from the Materials Project"]}}, "ground_state": {"method": "r²SCAN+rVV10", "program": "our DFT code", "energy_above_hull_meV_per_atom": 6, "magnetic_order": "none"}, "notes_on_the_results": {"notes": ["Charges from +1 to −1 were calculated, in a supercell of 50 atoms whose images lie 10.6 Å apart. There, at one mean-value k-point, away from Γ, VASP relaxed eleven defect structures with PBEsol, and then, with r²SCAN+rVV10, the best at each charge that the defect held. A relaxation stops, often at its first step in the second functional, once it is predicted to gain under 4 meV more in the first or 8 meV in the second, and that gain is counted. One that runs out of steps may have up to 50 meV left. The size correction (after Kumagai and Oba) uses a static permittivity of 20 to over 200 by axis, from our DFT code's perturbation theory with r²SCAN. That functional gives this crystal a direct gap of only 0.30 eV, so the permittivity is a rough one, from a coarse k-mesh that avoids the points of high symmetry. Of two sites it is on the one that is lowest at a charge of −1, by 0.37 eV in PBEsol. Its other charges were started only there, and on another site its levels may differ.", "Aligned by the mean electrostatic potential, HSE06's valence-band top lies 0.11 eV below r²SCAN+rVV10's, and its conduction-band bottom 0.10 eV above r²SCAN+rVV10's, whose gap is 0.27 eV with the supercell's settings. These values leave out spin–orbit coupling, which narrows the ground state's gap by 0.13 eV. Unless it is said below, a deep level stays put while those edges move, so its depth changes by that edge's shift.", "The level (0/−1) is shallow: no deeper state of its hole was found by a search that began in PBEsol, and a hydrogen-like model with a calculated band mass of 0.25 free-electron masses binds it by under 0.01 eV.", "At a charge of −1, it has 3 Sb at 2.13 Å, where Se had 3 Sb at 2.79 Å, and lies 0.8 Å off the site.", "These energies put the crystal 6 meV per atom above its competing phases of other formulas, which is within the functional's error, so it is taken as level with them, which narrows the chemical potentials' range or fixes them.", "With the Fermi level at the valence-band top, the formation energy is 3.97 eV at a charge of +1. By these runs that charge is never stable, and in a larger cell the defect may not keep it."]}, "run_times": {"this_property": ["Our DFT code, r²SCAN single point, 2 runs (5 atoms): 6 s (100 k-points) and 8 s (392 k-points) on 4 vCPUs (AMD EPYC).", "Our DFT code, r²SCAN single point with band energies, 3 runs (5 atoms, 200 k-points): from 6 s (bands at 3 k-points) to 18 s (bands at 104 k-points) on 4 vCPUs (AMD EPYC), summing to 32 s.", "Our DFT code, HSE06 single point with band energies (5 atoms, 121 k-points, bands at 6 k-points): 71 s on 16 vCPUs (Intel Xeon).", "Our DFT code, r²SCAN single point with band energies (5 atoms, 169 k-points, bands at 4 k-points): 5 s on 4 vCPUs (AMD EPYC 9R45).", "Our DFT code, r²SCAN DFPT permittivity and Born charges with their ground state (5 atoms, 100 k-points): 3.9 min on 4 vCPUs (AMD EPYC 9R45).", "Our DFT code, r²SCAN DFPT Γ-point phonons with their ground state (5 atoms, 100 k-points): 17 min on 4 vCPUs (Intel Xeon Platinum 8375C).", "pydefect, finite-size charge corrections, 10 runs: 2 to 4 s each on 4 vCPUs (AMD EPYC), summing to 30 s.", "Its runs, timed or not, include those on the perfect crystal, and any on an element, but not those behind its hull of competing phases."]}}